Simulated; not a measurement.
{"formula": "ZrTiO4", "space_group": "I4_1/a", "property": "elastic stiffness", "method": {"name": "r²SCAN, from the stresses under strains of about 1% with the atoms relaxed, at 0 K", "program": "dft", "known_error": "In our tests of r²SCAN on semiconductors and insulators without moments, the bulk modulus was typically 6% from the measured one (167 crystals), and the shear modulus 4%, mostly too high (57)."}, "notes": ["The constants are the independent ones, in Voigt's notation, with x along a and y in the plane of a and b.", "The remaining notes are on the crystal's structure and ground state.", "In a wide-gap oxide of Ti, V, Nb, Ta, Mo or W, the gap in r²SCAN is typically 0 to 15% below the measured edge of absorption, by our tests."], "structure": {"origin_choice": 2, "cell": {"a": 4.961, "c": 10.485}, "sites": [["Zr", "4a", 0, 0.25, 0.125], ["Ti", "4b", 0, 0.25, 0.625], ["O", "16f", 0.1858, 0.0157, 0.2888]], "relaxed_in": "r²SCAN", "starting_structure": "a calculated one from the Alexandria database"}, "values": {"bulk_modulus_GPa": null, "shear_modulus_GPa": null, "young_modulus_GPa": null, "poisson_ratio": null, "elastically_stable": false, "elastic_constants_GPa": {"C11": 393, "C12": 174, "C13": 115, "C33": 305, "C44": 32.1, "C66": -52.5, "C16": 60.2}, "density_g_per_cm3": 5.23}, "measured": ["Measured on ZrTiO4 (orthorhombic, Pbcn): density 5.15 g/cm³ (theoretical density from unit cell)."], "ground_state": {"method": "r²SCAN", "program": "dft", "energy_above_hull_meV_per_atom": 13, "magnetic_order": "none"}, "notes_on_the_results": {"notes": ["The crystal is mechanically unstable, and has no moduli: a strain in the proportions ε₁ = −0.2, ε₂ = 0.2, ε₆ = 1 lowers its energy.", "The remaining notes are on the crystal's structure and ground state.", "Another structure of this formula, one from Alexandria in space group P2/c, lies 8 meV per atom below the crystal."]}, "run_times": {"this_property": ["r²SCAN relaxation in a fixed cell for the elastic constants, 4 runs (12 atoms, 128 k-points, 5 steps): 10 to 21 s each on 16 vCPUs (AMD EPYC), summing to 56 s.", "r²SCAN relaxation in a fixed cell for the elastic constants (12 atoms, 128 k-points, 1 step): 8 s on 4 vCPUs (AMD EPYC).", "Together these used 15 vCPU-minutes."]}}